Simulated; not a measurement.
{"formula": "Pd12PtAu3", "space_group": "P4/mmm", "property": "relaxed structure and formation energy", "method": {"name": "r²SCAN", "program": "dft", "known_error": "On alloys and other crystals with few anions or none in our tests, it missed measured formation enthalpies by 0.05 eV per atom and volumes by 1.5% on average. Its competing phases and elements may have used any of our builds. Put on one zero, their energies agreed within 0.13 meV per atom in nine of ten, but about one magnetic run in fifty ended in another state."}, "notes": ["A learned potential took the relaxation's first steps, and DFT finished it. No distortion of lower symmetry was looked for, except any that an order of spins or orbitals brings, so the crystal may be unstable against one.", "The values with spin–orbit coupling rest on a further run, with no atom moved and the spins started along c. All the others leave it out.", "The hull is built from a list of measured and predicted phases of these elements, in the same method. Most of those were relaxed by a learned potential and then loosely by DFT, which in a few left the potential's cell as it was.", "In our tests the cohesive energies of 22 transition metals missed by 0.4 eV per atom on average, and a compound carries its elements' errors in proportion.", "The states at the Fermi level are averaged over about 0.1 eV.", "A label such as Pd1 counts that element's sites, in the structure's order.", "The formation energy is relative to fcc Pd (ferromagnetic in r²SCAN, unlike the real metal; the moments lower that metal by about 10 meV per Pd atom), fcc Pt and fcc Au.", "Our list of phases has no other structure of this formula, so none was compared.", "The magnetic orders were compared without spin–orbit coupling, which is strong on Pt, and can change which is lowest."], "caution": "Some of these results are doubtful; see the notes after them.", "values": {"formation_energy_eV_per_atom": -0.045, "energy_above_hull_meV_per_atom": 4, "cohesive_energy_eV_per_atom": 4.12, "band_gap_eV": 0.0, "states_at_fermi_level_per_eV_per_atom": 1.1, "unenhanced_sommerfeld_coefficient_mJ_per_K2_per_mol_of_atoms": 2.6, "density_g_per_cm3": 13.87, "volume_Å3_per_atom": 15.44, "magnetic_order": "ferromagnetic", "kind_of_order_is_decided_in_this_method": true, "net_moment_μB_per_formula_unit": 4.37, "formation_energy_with_spin_orbit_eV_per_atom": -0.053, "band_gap_with_spin_orbit_eV": 0.0, "states_at_fermi_level_with_spin_orbit_per_eV_per_atom": 1.22, "dimensions_of_bonding": 3, "is_polar": false, "nearest_neighbours_Å": {"Pd–Pd": 2.76, "Pd–Pt": 2.76, "Pd–Au": 2.8}, "neighbours": {"Pd1": "8 Pd at 2.76 Å and 4 Pt at 2.80 Å [cuboctahedron]", "Pd2, Pd3 and Pd5": "4 Au at 2.80 to 2.81 Å and 8 Pd at 2.80 to 2.81 Å [cuboctahedron]", "Pd4": "8 Pd (2 at 2.76, 4 at 2.80 and 2 at 2.81 Å), 2 Pt at 2.76 Å and 2 Au at 2.81 Å [cuboctahedron]", "Pt": "12 Pd (8 at 2.76 and 4 at 2.80 Å) [cuboctahedron]", "Au1 and Au2": "12 Pd at 2.80 to 2.81 Å [cuboctahedron]"}, "shortest_distances_of_other_pairs_Å": {"Pt–Au": 3.91, "Pt–Pt": 3.96, "Au–Au": 3.96}, "lowest_mixture_of_other_formulas": [{"formula": "Pd7Pt", "space_group": "Fm-3m", "share_of_atoms": 0.5, "formation_energy_eV_per_atom": -0.015, "structure_is_from": "Alexandria"}, {"formula": "PdAu", "space_group": "I4_1/amd", "share_of_atoms": 0.25, "formation_energy_eV_per_atom": -0.111, "structure_is_from": "our own calculations"}, {"formula": "Pd3Au", "space_group": "Pm-3m", "share_of_atoms": 0.25, "formation_energy_eV_per_atom": -0.055, "structure_is_from": "the Materials Project"}], "energy_above_that_mixture_meV_per_atom": 4}, "structure": {"cell": {"a": 3.956, "c": 15.786}, "sites": [["Pd", "1a", 0, 0, 0], ["Pd", "1b", 0, 0, 0.5], ["Pd", "2g", 0, 0, 0.2485], ["Pd", "4i", 0, 0.5, 0.1219], ["Pd", "4i", 0, 0.5, 0.3741], ["Pt", "1c", 0.5, 0.5, 0], ["Au", "1d", 0.5, 0.5, 0.5], ["Au", "2h", 0.5, 0.5, 0.2479]], "relaxed_in": "r²SCAN", "before_relaxation": {"source": "a calculated one from the Alexandria database", "space_group": "P4/mmm", "cell": {"a": 3.997, "c": 15.9}, "sites": [["Pd", "1a", 0, 0, 0], ["Pd", "1b", 0, 0, 0.5], ["Pd", "2g", 0, 0, 0.2485], ["Pd", "4i", 0, 0.5, 0.1218], ["Pd", "4i", 0, 0.5, 0.3741], ["Pt", "1c", 0.5, 0.5, 0], ["Au", "1d", 0.5, 0.5, 0.5], ["Au", "2h", 0.5, 0.5, 0.2478]]}}, "notes_on_the_results": {"notes": ["The relaxed crystal is itself among the listed phases, one from Alexandria.", "DFT often gives a metal weak moments that the real one lacks, so this one's may not be real."]}, "run_times": {"relaxation_and_ground_state": ["The learned potential PET-MAD, first guess at the structure, which DFT may not use (16 atoms): 16 s on 4 vCPUs (AMD EPYC).", "r²SCAN single point, 2 runs (16 atoms): 12 s (243 k-points, light settings) and 13 s (32 k-points, spin-polarised) on 4 vCPUs (AMD EPYC).", "r²SCAN single point, 15 runs (16 atoms): from 7 s (243 k-points, spin-polarised, light settings) to 62 s (864 k-points, spin-polarised) on 16 vCPUs, summing to 5.5 min.", "r²SCAN relaxation, 4 runs (16 atoms): from 20 s (196 k-points, spin-polarised, 5 steps) to 58 s (864 k-points, spin-polarised, 4 steps) on 16 vCPUs, summing to 2.2 min.", "r²SCAN single point with band energies (16 atoms, 864 k-points, bands at 111 k-points, spin-polarised): 46 s on 16 vCPUs (AMD EPYC).", "r²SCAN single point with density of states (16 atoms, 98 k-points, 784-point k-mesh for the density of states, spin-polarised): 17 s on 16 vCPUs (AMD EPYC).", "r²SCAN+SOC single point with density of states (16 atoms, 98 k-points, 784-point k-mesh for the density of states): 61 s on 16 vCPUs (AMD EPYC).", "Together these used 2.6 vCPU-hours."]}}